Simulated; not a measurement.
{"formula": "K2LiVF6", "space_group": "Fm-3m", "property": "relaxed structure and formation energy", "method": {"name": "r²SCAN+U (U = 1 eV on V)", "program": "dft", "known_error": "On oxides and halides with a U in our tests, it missed measured formation enthalpies by 0.03 eV per atom and volumes by 1% on average. Its competing phases and elements may have used any of our builds. Put on one zero, their energies agreed within 0.13 meV per atom in nine of ten, but about one magnetic run in fifty ended in another state."}, "notes": ["A learned potential took the relaxation's first steps, and DFT finished it. No distortion of lower symmetry was looked for, except any that an order of spins or orbitals brings, so the crystal may be unstable against one.", "The hull is built from a list of measured and predicted phases of these elements, in the same method. Most of those were relaxed by a learned potential and then loosely by DFT, which in a few left the potential's cell as it was.", "The energies of the metals with a U, and of O₂, F₂ and Cl₂, each have a shift that is fitted to measured formation enthalpies.", "In our tests on fluorides of Cr and Co, the method favoured the metal's higher valence by about 0.2 eV per metal atom, which bears on the energy above the hull.", "The formation energy is relative to bcc K, bcc Li, V's fitted energy and F₂'s fitted energy.", "Our list of phases has no other structure of this formula, so none was compared.", "In our tests on five chlorides and bromides, the gap in r²SCAN with a U was up to 1.5 eV too narrow. We have tested no fluoride, whose gap may be several eV too narrow.", "r²SCAN+U can choose the wrong magnetic order, or give one to a crystal that really has none."], "caution": "Some of these results are doubtful; see the notes after them.", "values": {"formation_energy_eV_per_atom": -3.225, "energy_above_hull_meV_per_atom": 0, "band_gap_eV": 1.72, "gap_is_direct": false, "least_direct_gap_eV": 1.83, "density_g_per_cm3": 3.26, "volume_Å3_per_atom": 12.75, "magnetic_order": "ferromagnetic", "kind_of_order_is_decided_in_this_method": false, "net_moment_μB_per_formula_unit": 2.0, "dimensions_of_bonding": 3, "is_polar": false, "nearest_neighbours_Å": {"V–F": 1.94, "Li–F": 2.05, "K–F": 2.83}, "neighbours": {"K": "12 F at 2.83 Å [KF₁₂ cuboctahedron]", "Li": "6 F at 2.05 Å [LiF₆ octahedron]", "V": "6 F at 1.94 Å [VF₆ octahedron]", "F": "1 V at 1.94 Å, 1 Li at 2.05 Å and 4 K at 2.83 Å"}, "shortest_distances_of_other_pairs_Å": {"K–Li": 3.46, "K–V": 3.46, "K–K": 3.99, "Li–V": 3.99}, "lowest_mixture_of_other_formulas": [{"formula": "K5V3F14", "space_group": "P4/mnc", "share_of_atoms": 0.55, "formation_energy_eV_per_atom": -3.207, "structure_is_from": "the Materials Project"}, {"formula": "K3VF6", "space_group": "P2_1/c", "share_of_atoms": 0.25, "formation_energy_eV_per_atom": -3.169, "structure_is_by_analogy": true}, {"formula": "LiF", "space_group": "Fm-3m", "share_of_atoms": 0.2, "formation_energy_eV_per_atom": -3.182, "structure_is_from": "the Materials Project"}], "energy_above_that_mixture_meV_per_atom": -32}, "structure": {"cell": {"a": 7.989}, "sites": [["K", "8c", 0.25, 0.25, 0.25], ["Li", "4a", 0, 0, 0], ["V", "4b", 0.5, 0.5, 0.5], ["F", "24e", 0.2566, 0, 0]], "relaxed_in": "r²SCAN+U (U = 1 eV on V)", "before_relaxation": {"source": "a calculated one from the Materials Project", "space_group": "Fm-3m", "cell": {"a": 8.165}, "sites": [["K", "8c", 0.25, 0.25, 0.25], ["Li", "4a", 0, 0, 0], ["V", "4b", 0.5, 0.5, 0.5], ["F", "24e", 0.2576, 0, 0]]}}, "notes_on_the_results": {"notes": ["The lowest orders that were compared lie within 1 meV per magnetic atom of each other, so in this method the crystal would order only below about 10 K, if at all, unless other pairs of spins couple more strongly.", "Through its 6 F, Li shares corners with 6 V. Through its 6 F, V shares corners with 6 Li. That count leaves out K.", "The magnetic order is undecided, since the lowest states are too close to rank with confidence.", "The gap depends on the order: in r²SCAN+U and on the same k-points, another state, with opposed spins and no net moment, has a gap that is 0.10 eV wider.", "Occupations of the d shells' natural orbitals, out of 1 for each spin, with U = 1 eV on V: V, majority 0.99 × 2, 0.20 × 2, 0.12 and minority 0.18 × 2, 0.09, 0.08 × 2.", "The electrons with a U may settle in several states, and this is the lowest that a search found in this cell. The orbitals with a U have less symmetry than the starting structure, and the atoms were free to follow.", "The band gap is indirect, from X to Γ. Both edges of the gap belong to the majority spin. The least direct gap within one spin lies at X."]}, "run_times": {"relaxation_and_ground_state": ["r²SCAN+U single point, 2 runs (10 atoms, 4×4×4 k-mesh, spin-polarised): 12 to 22 s each on 4 vCPUs (Intel Xeon).", "r²SCAN+U search for the lowest filling of the orbitals, 3 runs (10 atoms, spin-polarised, light settings): from 9 s (3×3×3 k-mesh) to 77 s (16 k-points) on 4 vCPUs (Intel Xeon), summing to 2.5 min.", "r²SCAN+U single point, 12 runs: from 10 s (10 atoms, 4×4×4 k-mesh, spin-polarised) to 28 s (20 atoms, 32 k-points, spin-polarised, light settings) on 4 vCPUs (Intel Xeon), summing to 3.6 min.", "r²SCAN+U relaxation, 3 runs (10 atoms, 4×4×4 k-mesh, spin-polarised): from 17 s to 43 s (both of those: 6 steps) on 4 vCPUs (Intel Xeon), summing to 89 s.", "r²SCAN+U relaxation, 3 runs (spin-polarised, 2 steps): from 9 s (10 atoms, 7×7×7 k-mesh) to 44 s (20 atoms, 200 k-points) on 16 vCPUs (Intel Xeon), summing to 68 s.", "r²SCAN+U single point with band energies (10 atoms, 400 k-points, bands at 60 k-points, spin-polarised): 13 s on 16 vCPUs (Intel Xeon).", "r²SCAN+U single point with band energies (10 atoms, 400 k-points, bands at 9 k-points, spin-polarised): 20 s on 4 vCPUs (Intel Xeon).", "Together these used 55 vCPU-minutes."]}}